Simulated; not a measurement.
{"formula": "Ag3PS4", "space_group": "P-43n", "property": "Seebeck coefficient against doping and temperature", "of": {"carriers": "holes"}, "method": {"name": "Boltzmann equation at a constant relaxation time, on r²SCAN's bands with spin–orbit coupling", "program": "The DFT code and BoltzTraP2 26.3.1", "known_error": "In our only tests with gaps over 1 eV in r²SCAN, on three oxides and TiCoSb, whose gaps reach 2.2 eV, it fell short of all 14 measured coefficients, typically by a third."}, "notes": ["BoltzTraP2 interpolated the bands from 80 k-points that symmetry leaves distinct, and misses further points near the edges by about 1 meV.", "Each mass is that of one parabolic band with as many holes and the same conductivity or Seebeck coefficient.", "While one sign of carrier conducts, the coefficient depends on how the relaxation time changes with energy, and not on its length. The second set of values has scattering in proportion to the density of states, which in doped crystals missed measurements by more, nearly always falling short, and sometimes had the wrong sign.", "The highest power factor is sought among the dopings of 10¹⁷ to 10²¹ per cm³ that give the coefficient the carriers' own sign, and leave the Fermi level within 0.5 eV of the gap.", "Doping only moves the Fermi level in the static crystal's bands, which is crude at 10²¹ per cm³. Phonon drag and polarons are left out, and whether the crystal can be so doped or so heated isn't calculated.", "The remaining notes are on the crystal's structure and ground state.", "r²SCAN puts Cu's and Ag's filled d levels too high, so such a compound's gap is typically 0.6 to 1.1 eV too narrow, and can close."], "caution": "Some of these results are doubtful; see the notes after them.", "structure": {"cell": {"a": 6.926}, "sites": [["Ag", "6c", 0.25, 0.5, 0], ["P", "2a", 0, 0, 0], ["S", "8e", 0.1718, 0.1718, 0.1718]], "relaxed_in": "r²SCAN", "starting_structure": "a calculated one from the Open Quantum Materials Database"}, "values": {"net_doping_per_cm3": [1e+18, 1e+19, 1e+20, 1e+21], "seebeck_coefficient_microvolt_per_K": {"300 K": [628, 430, 238, 85], "600 K": [717, 518, 322, 139], "900 K": [743, 560, 362, 169]}, "seebeck_coefficient_with_scattering_by_density_of_states_microvolt_per_K": {"300 K": [569, 372, 184, 44], "600 K": [666, 468, 273, 109], "900 K": [292, 520, 330, 152]}, "conductivity_over_relaxation_time_1e18_per_ohm_m_s": {"300 K": [0.032, 0.32, 3.1, 28], "600 K": [0.028, 0.28, 2.8, 25], "900 K": [0.025, 0.25, 2.5, 23]}, "undoped_seebeck_coefficient_microvolt_per_K": {"900 K": -376}, "undoped_seebeck_coefficient_with_scattering_by_density_of_states_microvolt_per_K": {"900 K": -654}, "undoped_conductivity_over_relaxation_time_1e18_per_ohm_m_s": {"900 K": 0.0059}, "undoped_carriers_of_each_sign_per_cm3": {"900 K": 4.7e+16}, "fermi_level_below_the_valence_band_top_eV": {"300 K": [-0.12, -0.06, 0.0, 0.11], "600 K": [-0.31, -0.19, -0.06, 0.09], "900 K": [-0.51, -0.33, -0.15, 0.06]}, "conductivity_mass_in_electron_masses": {"300 K": [0.89, 0.89, 0.9, 1.0], "600 K": [1.0, 1.0, 1.0, 1.1], "900 K": [1.1, 1.1, 1.1, 1.2]}, "seebeck_mass_in_electron_masses": {"300 K": [2.8, 2.8, 2.9, 3.0], "600 K": [2.8, 2.8, 2.8, 2.7], "900 K": [2.6, 2.6, 2.6, 2.4]}, "highest_power_factor_over_relaxation_time_1e10_W_per_m_K2_s": {"300 K": 22, "600 K": 50, "900 K": 65}, "doping_at_that_power_factor_per_cm3": {"300 K": 4e+20, "600 K": 7e+20, "900 K": 9e+20}, "seebeck_coefficient_at_that_power_factor_microvolt_per_K": {"300 K": 139, "600 K": 162, "900 K": 178}, "gap_of_these_bands_eV": 1.2}, "ground_state": {"method": "r²SCAN", "program": "dft", "energy_above_hull_meV_per_atom": 27, "magnetic_order": "none"}, "notes_on_the_results": {"notes": ["The undoped crystal's own electrons and holes change the coefficient by 10 μV/K or more up to 10¹⁸ per cm³ at 900 K, and the second set's often at heavier doping and lower temperature too. Those values hang on the gap, and on giving electrons and holes the same relaxation time. r²SCAN usually makes a gap too narrow. HSE06 gives these bands a gap of 1.86 eV.", "The bands have a gap of 1.20 eV, against a gap of 1.21 eV without spin–orbit coupling.", "Within 0.3 eV of their top, the valence bands have maxima at M (3 valleys) and at Γ (one valley, shared by 3 bands). Valleys with a barrier of under 15 meV between them count as one.", "The undoped values hang on the gap, and the coefficient above all on the assumption that electrons and holes have the same relaxation time. At 900 K they hold only for a perfect crystal, since a real one's defects can outnumber so few carriers. At 300 and 600 K the gap is too wide for the sums to give them.", "The remaining notes are on the crystal's structure and ground state.", "The crystal lies 27 meV per atom above another structure of this formula, a measured one (COD 1510028) in space group Pmn2_1."]}, "run_times": {"this_property": ["r²SCAN+SOC single point with band energies, 3 runs (16 atoms, 32 k-points): from 19 s (bands at 14 k-points) to 40 s (bands at 64 k-points) on 16 vCPUs (AMD EPYC), summing to 87 s.", "BoltzTraP2, band interpolation and Boltzmann transport (16 atoms, 28 bands, 80 irreducible k-points): 4 s on 4 vCPUs (AMD EPYC).", "BoltzTraP2, band interpolation and search for valleys (16 atoms, 28 bands, 80 irreducible k-points): 2 s on 4 vCPUs (AMD EPYC).", "Together these used 24 vCPU-minutes."]}}